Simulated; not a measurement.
{"formula": "C18H14OS2", "space_group": "P-1", "property": "orbital make-up of the electronic states", "method": {"name": "r²SCAN+rVV10, with Löwdin's projections of the states", "program": "our DFT code", "known_error": "In our tests on 61 crystals, our DFT code and VASP agreed within 0.05 eV on a centre and 1 point on a share nine times in ten, but another choice of orbitals often changes a share by 10 to 60% of itself, and typically moves a centre by 0.1 eV, or by 0.3 for an early metal's d and 0.7 for a metal's p."}, "notes": ["Our DFT code projects the states on free atoms' orbitals, made orthogonal by Löwdin's method, and our own script averages over energy, so counts and shares are approximate.", "A shell's centre is the mean energy of the middle 80% of its filled states, over all its element's atoms, and its marks are the means around their 10% and 90% points. Its count includes its share of the bonds, so a formally empty shell has one too.", "Energies are from the valence-band top, and states are counted down to −12 eV. A shell may have gaps between its marks, so its centre is a mean and needn't be a level. Weight in a distant band can pull a mark far out, and the centre too.", "The shares of the highest filled and the lowest empty state are means over any states that are degenerate with them. Those within 0.3 eV can differ, since a flatter band nearby can outweigh that state.", "The rest of the states lies in shells that aren't named, such as most elements' outer s, or in no orbital, as between the atoms.", "The remaining notes are on the crystal's structure and ground state.", "In a crystal of molecules, the gap in r²SCAN+rVV10 was typically 35 to 45% narrower than by G₀W₀ in our tests."], "caution": "Some of these results are doubtful; see the notes after them.", "structure": {"cell": {"a": 9.321, "b": 9.677, "c": 10.172, "alpha": 63.68, "beta": 65.28, "gamma": 62.19}, "sites": [["C", "2i", 0.0316, 0.0032, 0.2643], ["C", "2i", 0.032, 0.161, 0.1751], ["C", "2i", 0.0671, 0.7223, 0.9384], ["C", "2i", 0.0627, 0.4774, 0.6572], ["C", "2i", 0.0619, 0.084, 0.7279], ["C", "2i", 0.0894, 0.3136, 0.6919], ["C", "2i", 0.1465, 0.1987, 0.1999], ["C", "2i", 0.1868, 0.5107, 0.6681], ["C", "2i", 0.2301, 0.0741, 0.3044], ["C", "2i", 0.2161, 0.0364, 0.7507], ["C", "2i", 0.2323, 0.1849, 0.7333], ["C", "2i", 0.3296, 0.3844, 0.7121], ["C", "2i", 0.3506, 0.8773, 0.7607], ["C", "2i", 0.3542, 0.2208, 0.7451], ["C", "2i", 0.4059, 0.8155, 0.0086], ["C", "2i", 0.422, 0.3709, 0.3046], ["C", "2i", 0.4301, 0.363, 0.1705], ["C", "2i", 0.4412, 0.7793, 0.8676], ["H", "2i", 0.0024, 0.6378, 0.026], ["H", "2i", 0.0489, 0.4258, 0.3754], ["H", "2i", 0.0842, 0.7868, 0.9927], ["H", "2i", 0.1666, 0.3153, 0.1402], ["H", "2i", 0.1928, 0.6495, 0.885], ["H", "2i", 0.1717, 0.6369, 0.6431], ["H", "2i", 0.3233, 0.0725, 0.3424], ["H", "2i", 0.3008, 0.9299, 1.0156], ["H", "2i", 0.3362, 0.4638, 0.3602], ["H", "2i", 0.3747, 0.7169, 0.1103], ["H", "2i", 0.3473, 0.4572, 0.0994], ["H", "2i", 0.4227, 0.4158, 0.7199], ["H", "2i", 0.4651, 0.1237, 0.7785], ["H", "2i", 0.4839, 0.1746, 0.9874], ["O", "2i", 0.016, 0.7471, 0.3092], ["S", "2i", 0.1737, 0.9054, 0.3731], ["S", "2i", 0.4273, 0.7952, 0.6141]], "relaxed_in": "r²SCAN+rVV10", "starting_structure": "a measured one from the Crystallography Open Database"}, "values": {"filled_shells": {"C 2p": {"electrons_per_atom": 2.8, "centre_eV": -5.1, "lower_mark_eV": -9.4, "upper_mark_eV": -1.2}, "H 1s": {"electrons_per_atom": 0.7, "centre_eV": -5.87, "lower_mark_eV": -9.5, "upper_mark_eV": -3.7}, "O 2p": {"electrons_per_atom": 4.2, "centre_eV": -6.05, "lower_mark_eV": -10.1, "upper_mark_eV": -2.6}, "S 3p": {"electrons_per_atom": 3.7, "centre_eV": -3.72, "lower_mark_eV": -7.4, "upper_mark_eV": -1.2}}, "shares_within_0.3_eV_of_the_valence_band_top_percent": {"C 2p": 94, "S 3p": 3, "H 1s": 1, "O 2p": 1, "the rest": 2}, "shares_within_0.3_eV_of_the_conduction_band_bottom_percent": {"C 2p": 78, "S 3p": 12, "O 2p": 3, "H 1s": 2, "the rest": 5}, "shares_of_the_highest_filled_state_percent": {"C 2p": 93, "S 3p": 3, "H 1s": 2, "O 2p": 1, "the rest": 2}, "shares_of_the_lowest_empty_state_percent": {"C 2p": 79, "S 3p": 12, "O 2p": 4, "H 1s": 2, "the rest": 5}}, "ground_state": {"method": "r²SCAN+rVV10", "program": "our DFT code", "energy_above_hull_meV_per_atom": 181, "magnetic_order": "none"}, "notes_on_the_results": {"notes": ["What a shell has below the lowest energy that is counted, as in the 2s bands of N, O and F, is left out, so its count can be short. That limit may run through a band here, so the marks and centres of O 2p may depend on it.", "The remaining notes are on the crystal's structure and ground state.", "Its volume ends 7% smaller than in the measured structure from which it began. The calculation leaves out thermal and zero-point expansion."]}, "run_times": {"this_property": ["Our DFT code, r²SCAN+rVV10 single point with density of states (70 atoms, 36 k-points, 7×7×7 k-mesh for the density of states): 2.8 min on 16 vCPUs (AMD EPYC)."]}}